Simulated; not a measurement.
{"material": "amorphous Hf₀.₆Zr₀.₄O₂ on SiGe", "family": "amorphous insulators on silicon, germanium and other cubic channels", "design": {"channel": "SiGe", "host": "Hf", "guest": "Zr", "share": 0.4, "nitrogen": 0}, "what": "one cell of amorphous Hf₀.₆Zr₀.₄O₂", "formula": "Hf20Zr13O66", "method": "Quenched from the melt with the learned potential PET-MAD, which also gave the vibrations, and relaxed with its cell in r²SCAN (our DFT code). The gap with vibrations is from one snapshot, so its difference from the gap at rest is noisy. A gap is at Γ. It passes over one filled level for every 20 anions, and up to as many empty ones that are spread over fewer than ten atoms. The optical permittivity is from r²SCAN in VASP.", "check_against_measurements": {"summary": "This method failed its check, against internal photoemission from one group on 12 channels and photoemission from seven groups on silicon. Between channels, a change in the insulator's conduction edge over the channel's valence edge was 0.68 eV off (root mean square), where 0.5 was allowed and predicting no change gives 0.70. A change of insulator was 0.69 eV off for electrons, against 0.64, and 0.87 for holes, against 0.92. Without silica, both were about twice as far off as predicting no change. Against internal photoemission, the conduction edges of insulators other than silica lay 0.5 eV too low on silicon, on average, and 0.5 eV too high on germanium. Barriers for holes were 0.7 eV too high on average, and Al₂O₃'s and HfO₂'s on silicon 0.9 to 2.3 eV too high. Nine of the alloy channels weren't compared, SiGe among them. The channel's gap, which the barrier for electrons subtracts, is unchecked, as are the density, the permittivity and the bonds.", "properties": {}}, "caveats": ["By our own rule, a cell is partly crystallised if its cations' strongest Bragg peak is over half a perfect crystal's. Glassy ones have 0.15 to 0.4 of it, and some lie between.", "The hybrid's gaps of these glasses can miss those of real films by about 2 eV either way. Silica's is 9.9 eV against a measured 8.9 (Afanas'ev and Stesmans, 2000)."], "quench_ps": 13.8, "partly_crystallised": false, "density_g_cm3": 7.542, "optical_permittivity_zz": 4.29, "gap_ev": {"r2scan": 4.211, "hse06": 5.3, "dielectric_dependent_pbe0": 5.907, "dielectric_dependent_pbe0_with_vibrations": 5.686}, "cations": {"Hf": {"anions_around": 6.4, "median_bond_angstrom": 2.116}, "Zr": {"anions_around": 6.462, "median_bond_angstrom": 2.122}}, "largest_force_left_ev_angstrom": 0.04, "structure_from_learned_potential": {"lattice_angstrom": [[10.858, 0.0, 0.0], [0.0, 10.858, 0.0], [0.0, 0.0, 10.858]], "sites_fractional": [["O", 0.7539, 0.1477, 0.2942], ["O", 0.3136, 0.6807, 0.2036], ["O", 0.6067, 0.5074, 0.3438], ["Hf", 0.607, 0.2811, 0.3478], ["Hf", 0.4504, 0.8236, 0.1876], ["O", 0.5128, 0.3347, 0.9202], ["Zr", 0.6744, 0.4943, 0.5369], ["Hf", 0.8169, 0.182, 0.8571], ["O", 0.2259, 0.994, 0.5813], ["O", 0.6048, 0.9547, 0.1692], ["Zr", 0.3591, 0.2723, 0.0213], ["O", 0.8062, 0.6513, 0.1418], ["O", 0.9517, 0.0482, 0.4839], ["Hf", 0.6468, 0.9879, 0.3536], ["O", 0.2252, 0.7494, 0.9778], ["O", 0.2222, 0.1369, 0.3758], ["O", 0.6738, 0.4531, 0.725], ["Zr", 0.162, 0.8174, 0.6222], ["O", 0.1925, 0.369, 0.5534], ["O", 0.2292, 0.2355, 0.1551], ["Hf", 0.6004, 0.0173, 0.6626], ["Hf", 0.0794, 0.7898, 0.0848], ["O", 0.0044, 0.0801, 0.2326], ["O", 0.4582, 0.9684, 0.8128], ["O", 0.704, 0.0867, 0.5276], ["O", 0.035, 0.4526, 0.7284], ["O", 0.3541, 0.4004, 0.7181], ["O", 0.334, 0.3882, 0.3436], ["Hf", 0.5834, 0.0145, 0.9863], ["O", 0.8554, 0.5656, 0.3676], ["Zr", 0.159, 0.3123, 0.3336], ["O", 0.4298, 0.1156, 0.6078], ["Hf", 0.8526, 0.4879, 0.7828], ["O", 0.0199, 0.7051, 0.247], ["Hf", 0.1798, 0.3325, 0.7537], ["Hf", 0.8613, 0.201, 0.5227], ["Zr", 0.5026, 0.4824, 0.8034], ["O", 0.1607, 0.6296, 0.5451], ["O", 0.8909, 0.0209, 0.7952], ["Hf", 0.4397, 0.5217, 0.2505], ["O", 0.2007, 0.4053, 0.9213], ["O", 0.1078, 0.5124, 0.3438], ["Zr", 0.366, 0.445, 0.5306], ["Zr", 0.4735, 0.7377, 0.5212], ["Hf", 0.3557, 0.0212, 0.4479], ["Zr", 0.0574, 0.0217, 0.8865], ["O", 0.6514, 0.1055, 0.823], ["O", 0.3791, 0.6034, 0.4167], ["O", 0.6973, 0.8671, 0.6934], ["O", 0.357, 0.9691, 0.2532], ["O", 0.9584, 0.1552, 0.9872], ["O", 0.0172, 0.3398, 0.2047], ["O", 0.7493, 0.3369, 0.4556], ["O", 0.3537, 0.7671, 0.6751], ["O", 0.5378, 0.3447, 0.183], ["O", 0.1641, 0.9817, 0.0336], ["Zr", 0.6865, 0.6988, 0.0133], ["Hf", 0.9507, 0.5241, 0.2129], ["O", 0.9675, 0.8601, 0.9618], ["O", 0.1336, 0.8831, 0.2485], ["Zr", 0.6627, 0.3684, 0.0398], ["O", 0.7975, 0.3845, 0.1696], ["O", 0.4417, 0.1111, 0.0441], ["O", 0.3549, 0.4591, 0.0978], ["O", 0.7189, 0.1768, 0.0362], ["O", 0.3061, 0.2085, 0.8571], ["O", 0.1175, 0.1539, 0.7553], ["O", 0.0652, 0.59, 0.0592], ["O", 0.9962, 0.3172, 0.4533], ["O", 0.5228, 0.3526, 0.5045], ["O", 0.566, 0.6588, 0.1655], ["O", 0.7164, 0.8696, 0.946], ["O", 0.8568, 0.2621, 0.695], ["O", 0.5541, 0.8029, 0.3391], ["O", 0.7957, 0.862, 0.3363], ["O", 0.4864, 0.83, 0.0034], ["O", 0.0637, 0.8175, 0.4622], ["Hf", 0.8853, 0.2086, 0.1596], ["Hf", 0.2015, 0.0557, 0.1963], ["O", 0.2113, 0.9166, 0.8034], ["O", 0.6615, 0.6792, 0.4994], ["O", 0.4956, 0.5669, 0.6212], ["O", 0.8558, 0.5319, 0.6014], ["Hf", 0.9694, 0.93, 0.3544], ["O", 0.5119, 0.1232, 0.3635], ["Hf", 0.2404, 0.5605, 0.0024], ["Hf", 0.8444, 0.8355, 0.7981], ["Zr", 0.0255, 0.4924, 0.5292], ["Hf", 0.7107, 0.6758, 0.3147], ["O", 0.5211, 0.9255, 0.5145], ["O", 0.311, 0.8251, 0.4408], ["O", 0.8168, 0.6535, 0.8606], ["O", 0.386, 0.6122, 0.879], ["Hf", 0.181, 0.702, 0.359], ["O", 0.6216, 0.5365, 0.9544], ["O", 0.005, 0.801, 0.7124], ["Zr", 0.3613, 0.803, 0.8587], ["Zr", 0.3086, 0.0695, 0.7367], ["O", 0.8175, 0.3653, 0.9171]]}, "structure_after_r2scan": {"lattice_angstrom": [[10.722, -0.066, 0.183], [-0.066, 10.715, 0.05], [0.183, 0.05, 11.141]], "sites_fractional": [["O", 0.7474, 0.1495, 0.2824], ["O", 0.3131, 0.6784, 0.2091], ["O", 0.6036, 0.5016, 0.342], ["Hf", 0.6104, 0.2862, 0.3459], ["Hf", 0.4524, 0.8224, 0.1837], ["O", 0.5113, 0.333, 0.9217], ["Zr", 0.685, 0.4967, 0.5278], ["Hf", 0.8169, 0.1829, 0.8539], ["O", 0.2216, 0.9982, 0.5848], ["O", 0.6052, 0.954, 0.1635], ["Zr", 0.3541, 0.2724, 0.0194], ["O", 0.8091, 0.6586, 0.1382], ["O", 0.9488, 0.0469, 0.4796], ["Hf", 0.6429, 0.9895, 0.3466], ["O", 0.2273, 0.7529, 0.9866], ["O", 0.219, 0.1295, 0.3714], ["O", 0.6741, 0.4606, 0.7168], ["Zr", 0.1619, 0.8169, 0.6199], ["O", 0.1974, 0.3678, 0.5727], ["O", 0.2271, 0.2373, 0.159], ["Hf", 0.6005, 0.019, 0.6581], ["Hf", 0.075, 0.7918, 0.0887], ["O", 0.0041, 0.078, 0.2294], ["O", 0.4556, 0.9705, 0.8084], ["O", 0.7026, 0.0903, 0.5211], ["O", 0.0362, 0.4544, 0.7376], ["O", 0.3632, 0.3886, 0.722], ["O", 0.3366, 0.3818, 0.3521], ["Hf", 0.5811, 0.0179, 0.9846], ["O", 0.8382, 0.5635, 0.3618], ["Zr", 0.1591, 0.3076, 0.3301], ["O", 0.4303, 0.1169, 0.6058], ["Hf", 0.8503, 0.4934, 0.7769], ["O", 0.0155, 0.7069, 0.2533], ["Hf", 0.181, 0.3344, 0.7639], ["Hf", 0.8629, 0.2014, 0.5246], ["Zr", 0.5038, 0.4824, 0.8018], ["O", 0.165, 0.6294, 0.5453], ["O", 0.8998, 0.0228, 0.799], ["Hf", 0.4377, 0.5178, 0.2532], ["O", 0.2077, 0.4073, 0.9274], ["O", 0.1066, 0.5124, 0.3498], ["Zr", 0.3735, 0.44, 0.5355], ["Zr", 0.4698, 0.7365, 0.5198], ["Hf", 0.354, 0.0219, 0.4501], ["Zr", 0.0603, 0.0252, 0.8963], ["O", 0.6518, 0.1055, 0.8172], ["O", 0.3815, 0.6006, 0.4177], ["O", 0.7006, 0.8698, 0.6908], ["O", 0.3636, 0.9647, 0.2607], ["O", 0.9573, 0.1621, 0.9864], ["O", 0.0142, 0.3391, 0.2134], ["O", 0.7588, 0.3358, 0.4458], ["O", 0.3518, 0.7703, 0.6764], ["O", 0.5396, 0.3458, 0.1827], ["O", 0.1608, 0.9805, 0.0403], ["Zr", 0.6893, 0.7008, 0.0118], ["Hf", 0.9465, 0.5238, 0.218], ["O", 0.97, 0.8587, 0.9606], ["O", 0.1384, 0.882, 0.2497], ["Zr", 0.6615, 0.3687, 0.0374], ["O", 0.8016, 0.3875, 0.1563], ["O", 0.426, 0.1019, 0.0488], ["O", 0.3525, 0.4576, 0.1043], ["O", 0.7115, 0.1748, 0.0286], ["O", 0.2955, 0.1977, 0.868], ["O", 0.1156, 0.1579, 0.7545], ["O", 0.0665, 0.5899, 0.0695], ["O", 0.0082, 0.3112, 0.4579], ["O", 0.532, 0.3501, 0.5081], ["O", 0.5667, 0.6583, 0.1651], ["O", 0.7149, 0.8747, 0.9421], ["O", 0.8537, 0.2617, 0.6916], ["O", 0.5491, 0.804, 0.3354], ["O", 0.7934, 0.8651, 0.3317], ["O", 0.4831, 0.8305, 0.0014], ["O", 0.0617, 0.8168, 0.4637], ["Hf", 0.8887, 0.2072, 0.1571], ["Hf", 0.2164, 0.052, 0.1942], ["O", 0.2065, 0.9171, 0.8055], ["O", 0.6593, 0.6808, 0.4908], ["O", 0.4925, 0.5679, 0.6214], ["O", 0.8658, 0.5286, 0.5958], ["Hf", 0.9709, 0.928, 0.3542], ["O", 0.5093, 0.1265, 0.3645], ["Hf", 0.2439, 0.5627, 0.0106], ["Hf", 0.8445, 0.84, 0.7945], ["Zr", 0.0419, 0.4837, 0.5398], ["Hf", 0.7069, 0.6813, 0.3074], ["O", 0.5225, 0.9252, 0.513], ["O", 0.3068, 0.8259, 0.4482], ["O", 0.8155, 0.6572, 0.8591], ["O", 0.3845, 0.6125, 0.877], ["Hf", 0.1787, 0.7023, 0.3605], ["O", 0.6197, 0.5383, 0.9531], ["O", 0.0023, 0.7909, 0.7094], ["Zr", 0.3588, 0.8059, 0.8571], ["Zr", 0.3054, 0.072, 0.734], ["O", 0.8127, 0.3679, 0.907]]}, "run_times": ["r²SCAN and HSE06 on the channel's crystal in our DFT code (8 atoms): 40 s on 16 vCPUs (AMD EPYC).", "melt, quench and vibrations of the glass with PET-MAD, 6 runs (99 atoms): 1,323 to 3,395 s each on 4 vCPUs (AMD EPYC, Intel Xeon).", "r²SCAN relaxation of the glass in our DFT code, 6 runs (99 atoms): 97 to 280 s each on 16 vCPUs (AMD EPYC, Intel Xeon).", "levels of the glass in our DFT code, once with HSE06 and twice with dielectric-dependent PBE0, 6 runs (99 atoms): 339 to 911 s each on 16 vCPUs (AMD EPYC, Intel Xeon).", "melt and quench of the insulator on the channel with PET-MAD, 10 runs (224 atoms): 705 to 1,333 s each on 16 vCPUs (AMD EPYC, Intel Xeon).", "r²SCAN relaxation of the stack in our DFT code, 10 runs (224 atoms): 188 to 501 s each on 16 vCPUs (AMD EPYC, Intel Xeon)."]}